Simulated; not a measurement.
{"formula": "Na11Zn2O8", "space_group": "Pmm2", "property": "Bader charges", "method": {"name": "r²SCAN, with Bader's analysis of the density", "program": "our DFT code", "known_error": "In our tests on over 100 crystals, our DFT code's and VASP's mean charges of an element differed by 0.01 e in the median, and by about 0.3 e at most, in perchlorates, where our DFT code's match a calculation with all the electrons."}, "notes": ["Sites are numbered by element in the order of the structure's list, and are given only where an element's atoms differ by 0.05 e or more.", "A Bader charge is not an oxidation state: in a salt it's usually smaller, and in an alloy it also counts how the atoms share the space.", "Our own script averages the atoms' charges, and gives any maximum of the density on a bond between two like atoms of a non-metal or metalloid to those atoms.", "Electrons between the atoms, as in an electride, count as an atom's unless the density has a maximum there.", "The remaining notes are on the crystal's structure and ground state.", "Without a U, r²SCAN can turn an insulating oxide or halide with moments into a metal.", "r²SCAN can give a metal moments that are too large, or that the real one lacks, and can choose the wrong order."], "caution": "The crystal's structure or ground state is in some doubt; see the notes after the results.", "values": {"mean_charges_e": {"Na": 0.83, "Zn": 1.21, "O": -1.45}, "charges_of_unlike_sites_e": {"Zn1": 1.24, "Zn2": 1.17, "O1": -1.5, "O2": -1.39, "O3": -1.43, "O4": -1.47}, "mean_basin_volumes_Å3": {"Na": 9.1, "Zn": 12.8, "O": 20.5}}, "structure": {"cell": {"a": 7.303, "b": 7.359, "c": 5.379}, "sites": [["Na", "1a", 0, 0, 0], ["Na", "1a", 0, 0, 0.4926], ["Na", "1d", 0.5, 0.5, 0.6741], ["Na", "4i", 0.2389, 0.3001, 0.0887], ["Na", "4i", 0.2888, 0.2098, 0.5785], ["Zn", "1b", 0, 0.5, 0.5939], ["Zn", "1c", 0.5, 0, 0.0695], ["O", "2e", 0.2564, 0, 0.2613], ["O", "2f", 0.2357, 0.5, 0.428], ["O", "2g", 0, 0.2582, 0.7683], ["O", "2h", 0.5, 0.2308, 0.8794]], "relaxed_in": "r²SCAN", "starting_structure": "a calculated one from the Open Quantum Materials Database"}, "ground_state": {"method": "r²SCAN", "program": "our DFT code", "energy_above_hull_meV_per_atom": 61, "magnetic_order": "ferromagnetic"}, "notes_on_the_results": {"notes": ["The remaining notes are on the crystal's structure and ground state.", "The ground state's Fermi level lies about 0.1 eV below a gap of about 2.1 eV, with 1 hole between them for every 21 atoms. A functional without exact exchange, or a high symmetry, can spread out a carrier that the real crystal traps."]}, "run_times": {"this_property": ["Our DFT code, r²SCAN single point with Bader charges (21 atoms, 360 k-points, spin-polarised): 2.1 min on 16 vCPUs (Intel Xeon)."]}}